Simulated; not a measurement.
{"formula": "Bi4Ge3O12", "space_group": "I-43d", "property": "an insulator's quasiparticle gap, as photoemission measures it", "method": {"name": "G₀W₀, starting from the crystal as relaxed in r²SCAN", "program": "dft", "settings": {"start": "r²SCAN"}, "as_run": ["G₀W₀ from r²SCAN, by the DFT code, on the structure that r²SCAN relaxed in the DFT code, with the screening's full dependence on frequency and without spin–orbit coupling or phonons."], "by_quantity": ["band gap, least direct gap: G₀W₀ from r²SCAN"], "in_general": "One step of many-body perturbation theory corrects a starting functional's band edges for screened exchange and correlation. Excitons, phonons and spin–orbit coupling, which usually lower absorption edges, are left out. Started from r²SCAN it averaged 0.1 eV above 24 simple solids' measured gaps, and started from HSE06 0.3, scattering by 0.2. From r²SCAN, shallow filled d levels left gaps too narrow, by 1.4 eV in CuCl and 0.5 in ZnO, probably partly because our basis is incomplete. The DFT code calculates the quasiparticle levels. Our own scripts extrapolate them in plane waves and k-points, interpolate the corrections onto the crystal's denser bands, and for heavy atoms may estimate spin–orbit coupling from its effect in r²SCAN."}, "notes": ["G₀W₀ from r²SCAN, by the DFT code, on the structure that r²SCAN relaxed in the DFT code, with the screening's full dependence on frequency and without spin–orbit coupling or phonons."], "structure": {"cell": {"a": 10.543}, "sites": [["Bi", "16c", 0.0865, 0.0865, 0.0865], ["Ge", "12a", 0.375, 0, 0.25], ["O", "48e", 0.0383, 0.1238, 0.6804]], "relaxed_in": "r²SCAN", "starting_structure": "a measured one from the Crystallography Open Database"}, "values": {"band_gap_by_G₀W₀_from_r²SCAN_in_eV": 5.63, "least_direct_gap_by_G₀W₀_from_r²SCAN_in_eV": 5.67, "excess_of_the_least_direct_gap_over_the_band_gap_by_G₀W₀_from_r²SCAN_in_eV": 0.04}, "notes_on_the_results": {"notes": ["Band gap by G₀W₀: 5.63 eV, indirect, from H to a point near k = (0.5, 0, 0). At their nearest, the two edges' k-points lie 0.30 Å⁻¹ apart. The least direct gap is 5.67 eV, at a point near k = (0.8, 0, 0). Here k is in the reciprocal axes of the conventional cell.", "In r²SCAN, G₀W₀'s two edge states lie 4.19 eV apart. With bare exact exchange in place of r²SCAN's exchange and correlation they would lie 11.9 eV apart, so screening takes back 6.3 eV. The quasiparticles' weights Z are 0.78 at the top and 0.83 at the bottom.", "Convergence: 16 k-points, with the screening and the empty bands cut off at 100 eV, give an unconverged 5.30 eV. Extrapolating the mesh, from 8 and 16 points, changes that by 0.00 eV. Extrapolating the basis, by runs with harder PAW files and cutoffs of up to 260 eV on a coarser mesh, and by a remainder that is fitted to higher cutoffs in small cells, changes it by +0.33 eV. The numerical error is about ±0.08 eV, mostly from the basis.", "Spin–orbit coupling narrows r²SCAN's gap by 0.47 eV, and with its effect on each edge G₀W₀ would give about 5.16 eV."], "on_the_method": {"caveats": ["The numerical error is about ±0.08 eV, mostly from the basis."], "uncertainty_of_the_calculation": {"band gap": "0.08 eV"}}}, "run_times": {"this_calculation": ["G₀W₀@r²SCAN quasiparticle energies with their ground state, 4 runs (38 atoms): from 89 s (1 k-point, 1,638 bands, 105 eV screening cutoff) to 17 min (16 k-points, 1,505 bands, 100 eV screening cutoff) on 16 vCPUs (AMD EPYC), summing to 29 min.", "G₀W₀@r²SCAN quasiparticle energies with their ground state (38 atoms, 1 k-point, 1,505 bands, 100 eV screening cutoff): 3.7 min on 4 vCPUs (Intel Xeon).", "G₀W₀@r²SCAN quasiparticle energies with their ground state (38 atoms, 1 k-point, 5,784 bands, 260 eV screening cutoff): 12 min on 60 vCPUs (AMD EPYC).", "r²SCAN+SOC single point with band energies (38 atoms, 3×3×3 k-mesh, with a search for the band edges over many further k-points): 13 min on 16 vCPUs (AMD EPYC).", "r²SCAN single point with band energies (38 atoms, 3×3×3 k-mesh, bands at 3 k-points): 35 s on 4 vCPUs (Intel Xeon).", "Together these used 24 vCPU-hours."]}}